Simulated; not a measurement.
{"material": "amorphous Ge₁₄S₆₇Se₁₉", "nominal_atomic_percent": {"Ge": 14.0, "S": 67.0, "Se": 19.0}, "how_its_cells_were_made": "A learned potential (a NEP) cooled 6 melts of about 100 atoms (starting temperature 1200 K) at 0.7 K/ps, under 0.3 GPa, and another, PET-MAD, annealed them. VASP, in r²SCAN+rVV10 without spin, then relaxed each glass's atoms and volume at 0 K. The melts were cooled under a load, which was chosen to bring six trial glasses near their measured densities. So fast a quench leaves more disorder than a real glass has, and the composition may really crystallise or unmix.", "cell": "Number 5 of 6. One cell's values scatter about the glass's.", "atoms_in_the_cell": {"Ge": 14, "S": 67, "Se": 19}, "structure": {"method": "A learned potential's quench, last relaxed in r²SCAN+rVV10 by our DFT code.", "cubic_cell_side_angstrom": 14.359, "positions_angstrom": {"Ge": [[8.95, 5.45, 13.69], [12.57, 12.42, 5.67], [6.61, 5.88, 2.11], [0.88, 2.84, 2.45], [9.23, 3.62, 2.14], [1.44, 9.02, 4.79], [3.01, 11.06, 3.39], [5.37, 13.2, 4.47], [4.08, 3.66, 3.13], [12.25, 3.59, 4.04], [8.61, 6.47, 10.98], [13.79, 0.25, 4.24], [7.54, 13.28, 1.4], [8.26, 11.59, 4.29]], "S": [[3.97, 11.21, 1.38], [9.21, 0.39, 1.34], [4.05, 9.2, 0.81], [9.19, 9.81, 5.23], [0.17, 2.73, 9.69], [0.24, 13.33, 5.92], [3.25, 6.32, 12.86], [4.37, 0.78, 9.68], [9.67, 7.34, 9.22], [5.8, 0.13, 6.25], [13.33, 8.36, 10.81], [4.45, 11.33, 11.02], [11.0, 9.85, 4.24], [8.17, 2.13, 0.8], [10.25, 10.51, 8.93], [12.41, 10.17, 5.68], [3.49, 7.4, 11.12], [0.81, 10.65, 3.39], [11.53, 5.37, 5.28], [3.82, 2.38, 1.29], [4.46, 5.81, 2.68], [2.09, 3.3, 0.63], [8.99, 7.55, 12.9], [3.58, 12.46, 8.06], [2.1, 3.56, 4.17], [3.35, 11.7, 12.69], [6.66, 7.64, 7.0], [3.65, 9.24, 4.48], [7.9, 14.36, 12.46], [9.94, 14.13, 12.6], [3.16, 13.03, 4.42], [14.11, 13.73, 12.97], [12.12, 13.25, 3.64], [11.06, 4.36, 7.02], [8.49, 11.39, 2.09], [3.09, 13.73, 13.02], [0.79, 4.64, 9.15], [13.06, 7.82, 1.34], [0.56, 0.63, 2.38], [3.07, 11.06, 9.48], [13.44, 4.14, 2.23], [13.16, 7.52, 3.38], [3.52, 6.82, 6.26], [8.74, 9.22, 9.31], [5.59, 2.94, 4.6], [6.45, 6.25, 10.49], [6.71, 5.72, 6.44], [5.99, 8.8, 0.36], [0.62, 7.74, 7.84], [9.26, 3.35, 6.82], [1.06, 9.57, 6.98], [10.46, 5.06, 0.91], [2.78, 14.26, 8.53], [5.78, 14.13, 2.48], [8.87, 13.65, 4.92], [12.57, 6.99, 12.06], [13.92, 11.7, 12.66], [14.03, 5.45, 12.4], [0.68, 7.03, 4.06], [1.43, 14.25, 11.92], [4.09, 4.45, 12.64], [6.17, 11.18, 4.92], [7.97, 4.82, 3.54], [10.5, 2.35, 3.44], [1.25, 4.43, 7.16], [12.96, 3.76, 12.52], [2.78, 3.16, 11.75]], "Se": [[6.77, 4.83, 14.36], [12.51, 3.1, 10.42], [4.56, 7.93, 7.82], [6.93, 12.69, 13.52], [11.32, 11.22, 10.75], [0.33, 10.8, 0.18], [9.27, 4.29, 11.63], [7.67, 4.33, 7.98], [7.17, 8.18, 2.16], [3.76, 2.85, 9.72], [3.44, 4.71, 6.97], [5.53, 8.22, 11.06], [12.64, 9.95, 1.03], [4.26, 1.63, 5.86], [9.14, 13.19, 7.06], [10.79, 13.52, 10.66], [11.43, 13.65, 7.35], [12.93, 7.81, 8.63], [13.38, 2.18, 5.54]]}}, "density": {"method": "The volume that VASP's r²SCAN+rVV10 gave after the learned potential's quench.", "known_error": "It was about 4% under the measured density in 32 chalcogenide glasses and films.", "g_per_cm3": 2.62}, "thermal_conductivity": {"method": "Calculated by the harmonic theory of Allen and Feldman, in r²SCAN+rVV10 without spin, by our plane-wave PAW DFT code. That relaxed the cell's atoms again at its volume, to 0.003 eV/Å, and found its force constants by perturbation theory, at 300 eV and Γ. They were interpolated to 4×4×4 wavevectors, with the long-ranged forces of the Born charges. A mode's diffusivity sums its couplings to the others by the heat flux, and we gave that sum's delta function a Gaussian's standard deviation of 0.56 meV, which is four spacings of the lower half of the modes. The modes have Bose–Einstein statistics, and the structure is frozen at every temperature. Anharmonicity, the long free paths of sound waves, any electrons' heat and a film's interfaces are left out.", "known_error": "It usually reads low, and it failed its check on changes. For about 35 chalcogenide glasses and films at room temperature, it gave a median of about 0.75 of the measured value, and 0.6 to 1.15 for eight in ten. Most bulk selenides read about 0.7, as did Ge₂Sb₂Te₅, the best-measured film, while one laboratory's films and two Te-rich glasses mostly read high. It followed the changes among bulk Ge–Ga–Se glasses, but among like tellurides it did worse than assuming none. Other temperatures are unchecked, and many such glasses soften or crystallise below 600 K.", "at_300_k_w_per_m_k": 0.132, "along_x_y_and_z_at_300_k_w_per_m_k": [0.16, 0.121, 0.115], "by_temperature_w_per_m_k": {"100 K": 0.114, "150 K": 0.123, "200 K": 0.128, "250 K": 0.131, "300 K": 0.132, "400 K": 0.134, "500 K": 0.135, "600 K": 0.135}}, "dielectric_response": {"method": "Perturbation theory in r²SCAN+rVV10 by our DFT code, on one shifted k-point, with the ions' part from the harmonic modes at Γ. One soft mode can dominate that part in a cell.", "known_error": "These weren't checked against measurements, and defect levels in a quenched cell's gap can inflate them. In 99 chalcogenide cells the electronic constant was a median 6% above that of a method in VASP, and the static one 9%.", "electronic_dielectric_constant": 4.65, "static_dielectric_constant": 5.58, "mean_born_charges_e": {"Ge": 2.47, "S": -0.48, "Se": -0.11}}, "run_times": ["r²SCAN+rVV10 relaxation, perturbation theory with a field and Allen–Feldman sums in our DFT code (100 atoms): 571 s on 16 vCPUs (AMD EPYC)."]}